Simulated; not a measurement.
{"formula": "CaSnSiO5", "space_group": "C2/c", "property": "band gap under pressure", "method": {"name": "r²SCAN, from cells of slightly less and more volume with the shape and atoms relaxed, at 0 K", "program": "dft", "known_error": "In our tests of r²SCAN on nine mostly stiff crystals without moments, the gap's dE/d ln V was on average 1.0 eV from the measured one and its dE/dP 7 meV per GPa, though a soft crystal's error per GPa can be many times that."}, "notes": ["The slopes leave out spin–orbit coupling, which can change them.", "The remaining notes are on the crystal's structure and ground state.", "The gap in r²SCAN is typically 20 to 30% too narrow, by our tests."], "caution": "Some of these results are doubtful; see the notes after them.", "structure": {"cell": {"a": 6.696, "b": 8.902, "c": 7.172, "beta": 113.48}, "sites": [["Ca", "4e", 0, 0.3369, 0.25], ["Sn", "4a", 0, 0, 0], ["Si", "4e", 0, 0.6812, 0.25], ["O", "4e", 0, 0.0876, 0.25], ["O", "8f", 0.1092, 0.2131, 0.628], ["O", "8f", 0.1752, 0.4333, 0.9124]], "relaxed_in": "r²SCAN", "starting_structure": "a measured one from the Crystallography Open Database"}, "values": {"gap_slope_with_pressure_meV_per_GPa": 61.9, "gap_slope_with_log_volume_eV": -7.45, "least_direct_gap_slope_with_log_volume_eV": -7.13, "hydrostatic_bulk_modulus_GPa": 120}, "ground_state": {"method": "r²SCAN", "program": "dft", "energy_above_hull_meV_per_atom": 0, "band_gap_eV": 4.25, "band_gap_with_spin_orbit_eV": 4.26, "magnetic_order": "none"}, "notes_on_the_results": {"notes": ["With 2% less and more volume (steps of 0.02 in ln V), and the shape and atoms relaxed, the pressure changes by +2.52 and −2.29 GPa, which is a bulk modulus of 120 GPa. Each 1% of volume changes a by 0.51%, b by 0.16% and c by 0.43%, and the angles too.", "The r²SCAN gap changes by +147 meV when squeezed and by −151 meV when stretched, so dE/d ln V is −7.45 eV and dE/dP is 61.9 meV per GPa.", "The least direct gap changes by +142 meV when squeezed and by −143 meV when stretched, so its dE/d ln V is −7.13 eV and its dE/dP is 59.3 meV per GPa.", "Its elastic constants didn't settle whether the structure is mechanically stable, and these results are for it with its symmetry kept."]}, "run_times": {"this_property": ["r²SCAN relaxation in a fixed cell, 9 runs (16 atoms, 245 k-points): from 17 s (2 steps) to 66 s (6 steps) on 16 vCPUs, summing to 5.4 min.", "r²SCAN single point with band energies, 2 runs (16 atoms, 48 k-points): 15 s (bands at 55 k-points) and 16 s (bands at 52 k-points) on 4 vCPUs (AMD EPYC).", "r²SCAN single point with band energies (16 atoms, 48 k-points, bands at 59 k-points): 12 s on 16 vCPUs (Intel Xeon).", "Together these used 92 vCPU-minutes."]}}